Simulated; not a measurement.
{"formula": "SeICl", "space_group": "P1", "property": "band gap", "method": {"name": "HSE06, without phonons or spin–orbit coupling, but for the values that name the coupling", "program": "dft", "known_error": "In our tests on 150 semiconductors to which it gave 1 to 4 eV, HSE06 missed the measured gap by 0.3 eV on average, and was up to about 1 eV too narrow in ionic ones."}, "notes": ["HSE06's band edges were sought on its k-mesh, at points where the ground state's bands lie at or near their edges, and where its own levels pointed to a narrower gap. So a place that symmetry doesn't fix is usually taken from those bands, and is only rough.", "The change that spin–orbit coupling makes to the gap is from HSE06 made self-consistent with it.", "Coordinates of k are in the reciprocal axes of the conventional cell."], "values": {"band_gap_eV": 1.74, "gap_type": "indirect", "valence_top_at": "zone-boundary point k = (0, 0.5, 0)", "conduction_bottom_at": "zone-boundary point k = (0.5, 0, 0.5)", "least_direct_gap_eV": 1.87, "least_direct_gap_at": "near k = (0.14, −0.41, 0.14)", "band_gap_with_spin_orbit_eV": 1.78, "least_direct_gap_with_spin_orbit_eV": 1.87}, "structure": {"cell": {"a": 5.619, "b": 6.479, "c": 5.993, "alpha": 81.5, "beta": 86.54, "gamma": 86.28}, "sites": [["Se", "1a", 0, 0, 0], ["Se", "1a", 0.1476, 0.3192, 0.0653], ["I", "1a", 0.239, 0.5446, 0.6745], ["I", "1a", 0.7592, 0.5326, 0.1685], ["Cl", "1a", 0.3658, 0.811, 0.2798], ["Cl", "1a", 0.7169, 0.1221, 0.769]], "relaxed_in": "r²SCAN+rVV10", "starting_structure": "a calculated one from the Open Quantum Materials Database"}, "ground_state": {"method": "r²SCAN+rVV10", "program": "dft", "energy_above_hull_meV_per_atom": 50, "band_gap_eV": 1.08, "band_gap_with_spin_orbit_eV": 1.12, "magnetic_order": "none"}, "run_times": {"this_property": ["HSE06 single point with band energies, 2 runs (6 atoms): 17 s (3×3×3 k-mesh, bands at 3 k-points) and 39 s (80 k-points, bands at 5 k-points) on 16 vCPUs (Intel Xeon).", "HSE06+SOC single point with band energies (6 atoms, 3×3×3 k-mesh, bands at 3 k-points): 2.0 min on 16 vCPUs (Intel Xeon).", "Together these used 46 vCPU-minutes."]}}